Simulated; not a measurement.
{"formula": "NaZn4AsP2", "space_group": "R-3m", "property": "spin–orbit splittings at the band edges", "method": {"name": "r²SCAN with spin–orbit coupling", "program": "dft", "known_error": "In our tests on 11 semiconductors with no atom heavier than tellurium, r²SCAN's split-off energies were typically 5% under the measured ones (in Carrier and Wei, arXiv:cond-mat/0403409), while its gaps are usually too narrow, and its spin splittings have had only one test against measurement (Sakano et al., arXiv:1205.3005)."}, "notes": ["The bands, and so the gap, were made self-consistent with spin–orbit coupling, with no atom moved.", "The crystal has an inversion, which with time reversal keeps every level twofold, so no band's spins are split.", "Coordinates of k are in the reciprocal axes of the conventional cell."], "values": {"r²SCAN_gap_without_the_coupling_eV": 0.67, "r²SCAN_gap_with_the_coupling_eV": 0.61, "valence_top_at": "Γ", "conduction_bottom_at": "near k = (0.42, 0, 0.92)", "valence_spin_splitting_meV": 0, "valence_spin_splitting_coefficient_α_eV_Å": 0, "conduction_spin_splitting_meV": 0, "conduction_spin_splitting_coefficient_α_eV_Å": 0}, "structure": {"cell": {"a": 4.032, "c": 32.539}, "sites": [["Na", "3a", 0, 0, 0], ["Zn", "6c", 0, 0, 0.2005], ["Zn", "6c", 0, 0, 0.4039], ["As", "3b", 0, 0, 0.5], ["P", "6c", 0, 0, 0.2731]], "relaxed_in": "r²SCAN", "starting_structure": "a calculated one, made by putting other elements into a structure from the Materials Project or the Crystallography Open Database and relaxing it with the learned potential PET-OMat"}, "ground_state": {"method": "r²SCAN", "program": "dft", "energy_above_hull_meV_per_atom": 0, "magnetic_order": "none"}, "notes_on_the_results": {"notes": ["Without the coupling, neither edge is a threefold level that lies clear of the other bands, so no split-off energy is given.", "The remaining notes are on the crystal's structure and ground state.", "At its size, the gap in r²SCAN is typically 20 to 40% too narrow, by our tests, and can be under half the real one."]}, "run_times": {"this_property": ["r²SCAN+SOC single point with band energies (8 atoms, 98 k-points, with a search for the band edges over many further k-points): 17 s on 16 vCPUs (Intel Xeon)."]}}